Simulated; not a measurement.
{"formula": "Ta7Ir", "space_group": "Pm-3", "property": "relaxed structure and formation energy", "method": {"name": "r²SCAN", "program": "our DFT code", "known_error": "On alloys and other crystals with few anions or none in our tests, it missed measured formation enthalpies by 0.05 eV per atom and volumes by 1.5% on average. Its competing phases and elements may have used one too. Put on one zero, their energies agreed within 0.13 meV per atom in nine of ten, but about one magnetic run in fifty ended in another state."}, "notes": ["A learned potential took the relaxation's first steps, and DFT finished it. No distortion of lower symmetry was looked for, except any that an order of spins or orbitals brings, so the crystal may be unstable against one.", "The values with spin–orbit coupling rest on a further run, with no atom moved. All the others leave it out. In our tests on six compounds, our DFT code and VASP differed by 0.01 eV per atom on average in the coupling's effect on the formation energy.", "The hull is built from a list of measured and predicted phases of these elements, in the same method. Most of those were relaxed by a learned potential and then loosely by DFT, which in a few left the potential's cell as it was.", "In our tests the cohesive energies of 22 transition metals missed by 0.4 eV per atom on average, and a compound carries its elements' errors in proportion.", "The states at the Fermi level are averaged over about 0.1 eV.", "A label such as Ta1 counts that element's sites, in the structure's order.", "The formation energy is relative to bcc Ta and fcc Ir.", "Our list of phases has no other structure of this formula, so none was compared."], "values": {"formation_energy_eV_per_atom": -0.265, "energy_above_hull_meV_per_atom": 11, "cohesive_energy_eV_per_atom": 8.12, "band_gap_eV": 0.0, "states_at_fermi_level_per_eV_per_atom": 0.9, "unenhanced_sommerfeld_coefficient_mJ_per_K2_per_mol_of_atoms": 2.12, "density_g_per_cm3": 17.17, "volume_Å3_per_atom": 17.64, "magnetic_order": "none", "formation_energy_with_spin_orbit_eV_per_atom": -0.281, "band_gap_with_spin_orbit_eV": 0.0, "states_at_fermi_level_with_spin_orbit_per_eV_per_atom": 0.91, "dimensions_of_bonding": 3, "is_polar": false, "nearest_neighbours_Å": {"Ta–Ta": 2.58, "Ta–Ir": 2.9}, "neighbours": {"Ta1": "12 Ta at 2.92 Å [icosahedron]", "Ta2": "12 Ta at 2.58 to 3.19 Å and 2 Ir at 2.90 Å", "Ir": "12 Ta at 2.90 Å [icosahedron]"}, "lowest_mixture_of_other_formulas": [{"formula": "Ta3Ir", "space_group": "Pm-3n", "share_of_atoms": 0.5, "formation_energy_eV_per_atom": -0.542, "structure_is_by_analogy": true}, {"formula": "Ta", "space_group": "P-42_1m", "share_of_atoms": 0.5, "formation_energy_eV_per_atom": -0.01, "lies_below_the_elements_reference": true, "structure_is_from": "the Materials Project"}], "energy_above_that_mixture_meV_per_atom": 11}, "structure": {"cell": {"a": 5.206}, "sites": [["Ta", "1a", 0, 0, 0], ["Ta", "6f", 0.2525, 0, 0.5], ["Ir", "1b", 0.5, 0.5, 0.5]], "relaxed_in": "r²SCAN", "before_relaxation": {"source": "a guess, made by putting other elements into another crystal's structure, and relaxing or resizing it with learned potentials", "space_group": "Pm-3", "cell": {"a": 5.193}, "sites": [["Ta", "1a", 0, 0, 0], ["Ta", "6f", 0.2502, 0, 0.5], ["Ir", "1b", 0.5, 0.5, 0.5]]}}, "notes_on_the_results": {"notes": ["The relaxed crystal is itself among the listed phases, one built by analogy with a form of Ta₆OsIr.", "No lower state came from starting with parallel spins."]}, "run_times": {"relaxation_and_ground_state": ["The learned potential PET-MAD, first guess at the structure, which DFT may not use (8 atoms): 12 s on 4 vCPUs (AMD EPYC).", "Our DFT code, r²SCAN single point, 5 runs (8 atoms): from 6 s (250 k-points, light settings) to 12 s (686 k-points) on 4 vCPUs (AMD EPYC), summing to 44 s.", "Our DFT code, r²SCAN relaxation (8 atoms, 250 k-points, 5 steps): 10 s on 4 vCPUs (AMD EPYC).", "Our DFT code, r²SCAN single point with band energies (8 atoms, 432 k-points, bands at 100 k-points): 9 s on 4 vCPUs (AMD EPYC).", "Our DFT code, r²SCAN single point with density of states (8 atoms, 128 k-points, 1,024-point k-mesh for the density of states): 6 s on 4 vCPUs (AMD EPYC).", "Our DFT code, r²SCAN+SOC single point with density of states (8 atoms, 128 k-points, 1,024-point k-mesh for the density of states): 11 s on 16 vCPUs (AMD EPYC).", "Together these used 8.3 vCPU-minutes."]}}